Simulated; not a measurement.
{"formula": "Rb5Fe3O6", "space_group": "I-42d", "property": "band gap", "method": {"name": "HSE06, without phonons or spin–orbit coupling", "program": "dft", "known_error": "In our tests on 44 magnetic insulators of 3d metals, HSE06 missed the measured gap, mostly an edge of absorption, by 0.7 eV on average, and was usually too wide."}, "notes": ["The least direct gap is taken within one spin.", "Excitations within a partly filled d shell can absorb light far below this gap.", "The remaining notes are on the crystal's structure and ground state.", "r²SCAN+U can choose the wrong magnetic order, or give one to a crystal that really has none."], "caution": "The crystal's structure or ground state is in some doubt; see the notes after the results.", "values": {"band_gap_eV": 2.88, "gap_type": "between opposite spins", "valence_top_at": "Γ", "conduction_bottom_at": "Γ", "least_direct_gap_eV": 3.38, "least_direct_gap_at": "Γ", "sizes_of_the_largest_moments_within_atomic_spheres_μB": {"Fe": 3.73, "O": 0.15}}, "structure": {"cell": {"a": 8.668, "c": 14.775}, "sites": [["Rb", "4a", 0, 0, 0], ["Rb", "8c", 0, 0, 0.2446], ["Rb", "8d", 0.2856, 0.25, 0.125], ["Fe", "4b", 0, 0, 0.5], ["Fe", "8d", 0.7591, 0.25, 0.125], ["O", "8d", 0.971, 0.25, 0.125], ["O", "16e", 0.0777, 0.1581, 0.4253]], "relaxed_in": "r²SCAN+U (U = 2.5 eV on Fe)", "starting_structure": "a calculated one from the Materials Project"}, "ground_state": {"method": "r²SCAN+U", "program": "dft", "energy_above_hull_meV_per_atom": 3, "band_gap_eV": 2.51, "magnetic_order": "ferrimagnetic"}, "notes_on_the_results": {"notes": ["The valence top is in the minority spin, and the conduction bottom in the other.", "The remaining notes are on the crystal's structure and ground state.", "The lowest calculated mixture of competing phases rests on the fitted energy of Fe, with which that metal's compounds are usually off by 0.1 eV for each of its atoms, and seldom by over 0.3. Alloys and other metal-rich compounds of Fe are left out in r²SCAN+U, and one of them might lower the mixture."]}, "run_times": {"this_property": ["HSE06 single point with band energies (28 atoms, 16 k-points, bands at 2 k-points, spin-polarised): 89 s on 16 vCPUs (AMD EPYC).", "HSE06 single point with band energies (28 atoms, 16 k-points, bands at 2 k-points, spin-polarised): 64 s on 32 vCPUs (AMD EPYC).", "PBEsol+U single point, 2 runs (28 atoms, 9 k-points, spin-polarised): 18 to 19 s each on 4 vCPUs (AMD EPYC).", "PBEsol+U search for the lowest filling of the orbitals (28 atoms, 9 k-points, spin-polarised, light settings): 27 s on 4 vCPUs (AMD EPYC).", "Together these used 62 vCPU-minutes."]}}